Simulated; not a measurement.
{"material": "amorphous SiO₂/largely crystalline HfO₂ with an oxide layer of 75% Lu and 25% Ho", "family": "dipole layers between amorphous silica and largely crystalline hafnia", "design": {"dopant": "Ho", "codopant": "Lu", "share": 75}, "added_cations_1e14_per_cm2": {"Ho": 1.81, "Lu": 5.44}, "method": "Learned potentials made this structure. NEP89 quenched the two films, and PET-MAD relaxed them, and then, with every mass set to 25 u, melted the middle of the stack at 5000 K, held it at 3200 K for 4.5 ps, cooled it to 1400 K in 9 ps and then to 100 K, and relaxed it. r²SCAN in our DFT code at 500 eV (PAW, Γ point, dipole correction) then relaxed it for up to 12 steps, towards 0.12 eV/Å. Atoms tagged 0 stayed where the potentials put them, and those tagged 2 moved as one body. The undoped stacks' and crystalline oxides' values were calculated beforehand in our DFT code, with the same PAW files. A threshold shift is the vacuum step of a blank, which is the same stack with a layer of HfO₂, less this stack's. The learned potential is poor for open 4f shells, so it melted Y in place of Ho, and only the DFT relaxation tells the two apart. There Ho is trivalent, with its 4f electrons held in the core, so their levels are left out of the gap.", "check_against_measurements": "This method missed its check: for six elements, differences between mean shifts were 0.32 V off, where 0.25 was allowed and predicting no change gives 0.44. That supports a large change's direction, and not its size. The other quantities are unchecked. No measured shift was compared for Ho. No measured shift was compared for Lu.", "limits": "There is no silicon channel, gate metal or fixed charge, and the layer was put at the interface by hand. The potentials have no explicit long-range electrostatics. PET-MAD's energies favour large dipoles more than r²SCAN's do, so it probably exaggerates differences between layers. The slab's free faces can set its gap. The melt's height is fixed by an assumed volume for each oxide, which the added thickness mostly repeats.", "note": "This is one small glass. Its step scatters from glass to glass by 0.6 to 1.2 V, depending on the layer, so only the mean of many is a prediction. A state's shares are as our DFT code divides it among the atoms, and another division would give other shares.", "caution": "Some of these results are doubtful; see the notes after them.", "zero_of_the_shifts": "The blank only adds HfO₂ to HfO₂, which should shift nothing, yet its vacuum step lies 0.26 ± 0.05 V from that of the stack with no layer, for an unknown cause. So the zero of these shifts is unsure by about that much, and those from the blank were mostly more negative than the measured ones. This layer's mean shift is negative from the blank and positive from the stack with no layer, so the calculation doesn't show which way it moves a threshold.", "threshold_shift_of_all_cells_V": {"mean": -0.136, "standard_error": 0.077, "cells": 128, "mean_from_the_stack_with_no_layer": 0.129}, "r2SCAN": {"vacuum_step_hafnia_less_silica_eV": -2.295, "slab_gap_eV": 3.692, "highest_filled_state_shares": {"O": 0.92, "Si": 0.03, "Hf": 0.0, "Ho": 0.0, "Lu": 0.05}, "lowest_empty_state_shares": {"O": 0.39, "Si": 0.0, "Hf": 0.61, "Ho": 0.0, "Lu": 0.0}, "threshold_shift_V": 0.389, "largest_force_left_eV_per_angstrom": 0.169, "dopants": {"Ho": {"effective_coordination_number": 5.85, "oxygen_bond_angstrom": 2.267, "share_of_its_oxygens_on_Si": 0.17, "share_of_its_oxygens_on_Hf": 0.75}, "Lu": {"effective_coordination_number": 4.97, "oxygen_bond_angstrom": 2.181, "share_of_its_oxygens_on_Si": 0.5, "share_of_its_oxygens_on_Hf": 0.57}}, "Si_O_Si_bridges": 40, "oxygens_on_one_Si": 16, "O_O_bonds": 0}, "structure_from_the_learned_potentials": {"cell_angstrom": [10.5, 10.5, 29.0], "elements": "O O O O O Si O Si O O O O Si O Si O Si O Si O O O O Si O Si Si Si O Si O O O Si O Si Si O Si Si O O Si O O Si O Si O O O O O O O Si Si O O O O Si O O O O O O Si O O Si O Hf O O O O Hf Hf O O Hf O O Hf O O Hf O Hf O O O O O Hf O Hf O O O O O O O Hf O O O Hf Hf Hf O O Hf O Hf Hf O O O Hf Hf Hf O O O O O O Hf Hf Hf O O Hf O O O O O O Hf O O Ho Lu O Lu Lu O O O Lu Ho Lu O O O Lu O O O", "tags": "00010111010101100110000000010110111000000010110111001100010111111011110112222121121122112121222212112222122121122112121222111122211211121111121211111111111111111111", "positions_angstrom": [[1.98, 3.914, 7.99], [7.871, 2.614, 8.108], [5.545, 5.747, 6.612], [5.548, 8.226, 10.631], [4.013, 0.08, 6.032], [1.604, 0.316, 14.672], [3.283, 4.102, 10.582], [2.55, 4.403, 14.124], [9.98, 6.447, 5.23], [7.263, 7.839, 14.76], [4.756, 4.007, 8.38], [6.942, 0.655, 11.425], [0.583, 4.335, 8.72], [7.47, 9.528, 9.563], [2.216, 6.989, 13.199], [0.914, 9.46, 8.97], [7.845, 2.907, 6.493], [1.276, 4.381, 15.119], [2.105, 10.379, 9.647], [8.814, 4.104, 5.972], [8.344, 1.584, 5.658], [6.611, 7.559, 8.289], [1.002, 4.284, 5.576], [5.262, 9.753, 6.648], [1.362, 9.98, 6.456], [8.335, 0.04, 6.18], [10.143, 5.045, 6.071], [0.104, 0.36, 11.967], [5.351, 8.254, 6.025], [5.988, 6.896, 14.399], [1.757, 9.95, 16.092], [2.798, 0.661, 8.284], [8.986, 4.222, 14.097], [8.192, 10.485, 10.635], [7.89, 0.134, 16.521], [9.176, 7.733, 5.869], [5.084, 4.227, 6.81], [10.095, 8.07, 7.165], [2.203, 3.553, 6.402], [0.196, 9.522, 7.521], [6.27, 3.27, 6.242], [4.989, 9.603, 8.235], [5.916, 1.87, 11.673], [9.394, 0.018, 7.435], [8.946, 1.123, 9.849], [4.775, 4.177, 9.976], [2.123, 1.965, 6.097], [5.982, 6.832, 11.44], [9.374, 9.826, 11.541], [1.21, 0.678, 10.798], [6.756, 10.362, 6.519], [8.835, 9.25, 5.251], [5.771, 10.254, 14.071], [5.342, 5.578, 10.597], [10.26, 2.956, 8.892], [2.582, 0.539, 6.684], [6.294, 7.138, 6.742], [5.638, 2.124, 15.941], [7.734, 7.048, 6.061], [7.455, 6.402, 11.802], [8.324, 3.608, 10.641], [2.086, 4.964, 11.225], [6.328, 2.71, 13.028], [1.7, 4.145, 12.639], [3.194, 9.622, 10.538], [10.331, 5.324, 7.673], [5.669, 2.924, 10.482], [0.868, 4.998, 10.172], [8.785, 2.654, 9.45], [5.312, 7.312, 12.902], [3.7, 4.014, 5.994], [6.094, 8.797, 9.174], [0.914, 1.638, 15.275], [1.593, 7.406, 22.242], [5.09, 0.723, 23.77], [10.342, 1.037, 21.943], [5.089, 3.53, 23.708], [1.631, 2.667, 19.982], [8.593, 2.156, 22.237], [6.511, 9.454, 15.714], [1.717, 7.024, 16.19], [1.59, 0.724, 23.765], [3.504, 3.654, 19.576], [8.858, 5.421, 16.429], [5.094, 8.784, 23.716], [5.093, 7.407, 22.246], [5.054, 8.045, 20.034], [10.289, 7.662, 18.051], [3.343, 10.072, 23.341], [1.625, 7.575, 20.062], [10.344, 10.074, 23.339], [9.923, 1.741, 12.394], [3.342, 1.038, 21.95], [8.593, 5.971, 23.767], [5.088, 5.97, 23.769], [6.846, 8.815, 21.764], [8.348, 1.079, 18.229], [10.342, 6.29, 21.947], [5.106, 1.312, 17.797], [3.122, 5.3, 18.446], [1.591, 5.97, 23.763], [3.342, 6.29, 21.947], [1.589, 3.531, 23.702], [6.842, 6.291, 21.954], [3.444, 2.569, 17.835], [3.336, 3.56, 21.752], [10.34, 4.82, 23.332], [6.439, 0.194, 18.888], [10.342, 8.811, 21.761], [8.559, 4.778, 19.72], [10.197, 3.474, 19.591], [3.338, 4.82, 23.333], [5.091, 2.156, 22.24], [8.499, 2.278, 20.11], [1.291, 10.082, 19.271], [6.844, 10.073, 23.345], [5.14, 4.958, 19.949], [1.591, 2.155, 22.234], [6.964, 8.95, 19.645], [1.595, 8.782, 23.711], [8.591, 3.532, 23.706], [10.337, 3.561, 21.749], [3.164, 9.119, 19.662], [6.792, 3.812, 19.606], [3.179, 8.495, 15.923], [8.813, 10.049, 19.428], [6.84, 3.564, 21.754], [6.842, 1.041, 21.956], [8.594, 8.783, 23.719], [0.374, 5.003, 18.512], [5.121, 2.394, 19.954], [6.84, 4.821, 23.338], [1.569, 6.535, 18.149], [10.322, 8.79, 19.666], [8.558, 7.627, 20.164], [8.597, 0.724, 23.767], [4.798, 1.659, 14.223], [10.176, 2.032, 18.081], [7.002, 2.578, 17.95], [2.501, 6.489, 11.644], [6.625, 5.096, 17.838], [3.351, 8.814, 21.76], [4.536, 1.173, 12.115], [8.593, 7.41, 22.247], [0.655, 6.902, 13.467], [6.306, 5.322, 14.431], [5.049, 6.495, 18.337], [8.532, 6.321, 18.25], [3.602, 3.256, 14.302], [4.208, 9.535, 12.352], [10.424, 6.003, 15.184], [3.166, 0.434, 14.216], [4.744, 10.001, 16.601], [6.896, 7.879, 17.986], [0.094, 2.962, 13.84], [7.238, 4.066, 15.966], [1.716, 1.192, 17.848], [3.262, 8.003, 17.963], [3.144, 5.88, 14.022], [2.909, 8.37, 13.74], [7.687, 4.422, 12.438], [3.635, 0.27, 18.818], [0.825, 10.259, 13.342], [4.958, 7.455, 15.602]]}, "structure_after_r2SCAN": {"cell_angstrom": [10.5, 10.5, 29.0], "elements": "O O O O O Si O Si O O O O Si O Si O Si O Si O O O O Si O Si Si Si O Si O O O Si O Si Si O Si Si O O Si O O Si O Si O O O O O O O Si Si O O O O Si O O O O O O Si O O Si O Hf O O O O Hf Hf O O Hf O O Hf O O Hf O Hf O O O O O Hf O Hf O O O O O O O Hf O O O Hf Hf Hf O O Hf O Hf Hf O O O Hf Hf Hf O O O O O O Hf Hf Hf O O Hf O O O O O O Hf O O Ho Lu O Lu Lu O O O Lu Ho Lu O O O Lu O O O", "tags": "00010111010101100110000000010110111000000010110111001100010111111011110112222121121122112121222212112222122121122112121222111122211211121111121211111111111111111111", "positions_angstrom": [[1.98, 3.914, 7.99], [7.871, 2.614, 8.108], [5.545, 5.747, 6.612], [5.527, 8.168, 10.561], [4.013, 0.08, 6.032], [1.322, 0.431, 14.754], [3.253, 4.111, 10.579], [2.341, 4.505, 14.051], [9.98, 6.447, 5.23], [7.114, 7.944, 14.692], [4.756, 4.007, 8.38], [6.738, 0.551, 11.44], [0.583, 4.335, 8.72], [7.458, 9.529, 9.576], [2.211, 7.074, 13.057], [0.914, 9.46, 8.97], [7.845, 2.907, 6.493], [1.014, 4.624, 14.986], [2.107, 10.363, 9.629], [8.814, 4.104, 5.972], [8.344, 1.584, 5.658], [6.611, 7.559, 8.289], [1.002, 4.284, 5.576], [5.262, 9.753, 6.648], [1.362, 9.98, 6.456], [8.335, 0.04, 6.18], [10.143, 5.045, 6.071], [0.062, 0.448, 11.949], [5.351, 8.254, 6.025], [5.829, 7.004, 14.362], [1.411, 10.038, 16.136], [2.798, 0.661, 8.284], [8.499, 3.944, 14.017], [8.096, 10.516, 10.674], [7.797, 0.361, 16.326], [9.176, 7.733, 5.869], [5.084, 4.227, 6.81], [10.095, 8.07, 7.165], [2.203, 3.553, 6.402], [0.196, 9.522, 7.521], [6.27, 3.27, 6.242], [4.989, 9.603, 8.235], [5.71, 1.789, 11.642], [9.394, 0.018, 7.435], [8.809, 1.196, 9.929], [4.741, 4.134, 9.97], [2.123, 1.965, 6.097], [5.984, 6.83, 11.424], [9.288, 9.93, 11.606], [1.229, 0.616, 10.821], [6.756, 10.362, 6.519], [8.835, 9.25, 5.251], [5.505, 10.252, 14.049], [5.42, 5.449, 10.705], [10.26, 2.956, 8.892], [2.582, 0.539, 6.684], [6.294, 7.138, 6.742], [5.435, 2.285, 15.781], [7.734, 7.048, 6.061], [7.46, 6.468, 11.819], [8.279, 3.721, 10.565], [2.058, 5.018, 11.172], [6.07, 2.676, 12.964], [1.554, 4.268, 12.56], [3.224, 9.563, 10.432], [10.331, 5.324, 7.673], [5.586, 2.822, 10.421], [0.853, 5.076, 10.122], [8.767, 2.709, 9.443], [5.238, 7.36, 12.824], [3.7, 4.014, 5.994], [6.099, 8.801, 9.145], [0.723, 1.809, 15.326], [1.369, 7.715, 21.955], [4.866, 1.032, 23.483], [10.118, 1.345, 21.656], [4.865, 3.839, 23.421], [1.413, 2.97, 19.708], [8.369, 2.465, 21.95], [6.435, 9.559, 15.705], [1.612, 7.303, 15.94], [1.366, 1.032, 23.478], [3.288, 3.977, 19.292], [8.732, 5.648, 16.107], [4.87, 9.092, 23.429], [4.87, 7.716, 21.959], [4.866, 8.312, 19.743], [10.089, 7.959, 17.721], [3.119, 10.381, 23.054], [1.402, 7.866, 19.788], [10.12, 10.383, 23.052], [10.002, 1.898, 12.287], [3.118, 1.346, 21.663], [8.369, 6.28, 23.48], [4.864, 6.278, 23.482], [6.622, 9.124, 21.478], [8.158, 1.377, 18.013], [10.118, 6.598, 21.66], [4.898, 1.603, 17.645], [2.938, 5.611, 18.156], [1.367, 6.279, 23.476], [3.118, 6.599, 21.66], [1.365, 3.839, 23.415], [6.618, 6.6, 21.667], [3.234, 2.875, 17.591], [3.112, 3.869, 21.465], [10.116, 5.128, 23.045], [6.26, 0.511, 18.711], [10.118, 9.119, 21.474], [8.358, 5.093, 19.443], [9.985, 3.809, 19.321], [3.114, 5.129, 23.046], [4.867, 2.464, 21.954], [8.287, 2.592, 19.854], [1.066, 10.377, 19.077], [6.62, 10.382, 23.058], [4.928, 5.273, 19.649], [1.367, 2.464, 21.947], [6.757, 9.234, 19.371], [1.372, 9.09, 23.424], [8.367, 3.84, 23.419], [10.113, 3.87, 21.462], [2.944, 9.405, 19.386], [6.585, 4.144, 19.329], [3.134, 8.928, 15.673], [8.61, 10.333, 19.183], [6.616, 3.873, 21.468], [6.618, 1.35, 21.669], [8.37, 9.091, 23.432], [0.195, 5.339, 18.28], [4.907, 2.707, 19.678], [6.616, 5.13, 23.051], [1.413, 6.862, 17.874], [10.105, 9.059, 19.365], [8.33, 7.904, 19.864], [8.373, 1.033, 23.48], [4.544, 1.693, 14.163], [9.939, 2.376, 17.839], [6.805, 2.868, 17.716], [2.566, 6.528, 11.539], [6.464, 5.416, 17.58], [3.127, 9.122, 21.473], [4.302, 1.136, 12.072], [8.37, 7.718, 21.96], [0.628, 7.05, 13.221], [6.079, 5.425, 14.344], [4.841, 6.787, 18.002], [8.348, 6.589, 17.91], [3.268, 3.246, 14.254], [4.31, 9.46, 12.183], [10.372, 6.459, 15.04], [2.949, 0.421, 14.496], [4.654, 10.188, 16.537], [6.718, 8.254, 17.624], [-0.153, 3.109, 13.857], [7.113, 4.208, 15.758], [1.472, 1.511, 17.665], [3.081, 8.309, 17.718], [3.042, 5.942, 13.954], [2.893, 8.475, 13.551], [7.39, 4.392, 12.294], [3.399, 0.586, 18.613], [0.639, 10.365, 13.406], [4.783, 7.578, 15.544]]}, "notes_on_the_results": {"known_limit": "Where our DFT code holds a lanthanide's 4f shell in the core, it uses pslibrary's PAW files with an added f projector. That projector was set by agreement with VASP, so a repeat in VASP isn't wholly independent. "}, "run_times": ["melt and quench of 2 cells with the learned potential PET-MAD, 64 runs (164 atoms): 2,231 to 6,120 s each on 4 vCPUs (AMD EPYC, Intel Xeon).", "r²SCAN relaxation in our DFT code, 128 runs (164 atoms): 119 to 1,340 s each on 16 vCPUs (AMD EPYC, Intel Xeon).", "HSE06 single point in our DFT code, 4 runs (164 atoms): 562 to 1,025 s each on 16 vCPUs (AMD EPYC, Intel Xeon)."]}